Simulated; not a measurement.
{"formula": "SrIr3Cu2", "space_group": "P6/mmm", "property": "magnetic moments under pressure", "method": {"name": "r²SCAN, from cells of slightly less and more volume with the shape and atoms relaxed, at 0 K", "program": "dft", "known_error": "In our tests of r²SCAN on three strongly magnetic metals, the net moment's fall with pressure was within 12% of the measured one in two of them, but three times too small in YFe₂, and in 29 crystals whose d ln m/d ln V was 1 or more, another meta-GGA found no magnetic order in half, and typically differed by a factor of two in the rest."}, "notes": ["The values leave out spin–orbit coupling.", "The remaining notes are on the crystal's structure and ground state.", "The magnetic orders were compared without spin–orbit coupling, which is strong on Ir, and can change which is lowest."], "caution": "The crystal's structure or ground state is in some doubt; see the notes after the results.", "values": {"log_moment_slope_with_log_volume": 4.99, "hydrostatic_bulk_modulus_GPa": 169}, "structure": {"cell": {"a": 5.305, "c": 4.124}, "sites": [["Sr", "1a", 0, 0, 0], ["Ir", "3g", 0.5, 0, 0.5], ["Cu", "2c", "1/3", "2/3", 0]], "relaxed_in": "r²SCAN", "starting_structure": "a calculated one from the Alexandria database"}, "ground_state": {"method": "r²SCAN", "program": "dft", "energy_above_hull_meV_per_atom": 64, "magnetic_order": "antiferromagnetic"}, "notes_on_the_results": {"notes": ["With 2% less and more volume (steps of 0.02 in ln V), and the shape and atoms relaxed, in the same magnetic order, the pressure changes by +3.54 and −3.21 GPa, which is a bulk modulus of 169 GPa. Each 1% of volume changes a by 0.30% and c by 0.39%.", "The integral of the spin density's size, which is 0.26 μB per atom, changes by −10.48% when squeezed and by +9.48% when stretched, so d ln m/d ln V is 4.99.", "The remaining notes are on the crystal's structure and ground state.", "DFT often gives a metal weak moments that the real one lacks, so this one's may not be real.", "Spin–orbit coupling takes the ground state's largest spin moment from 0.47 to 0.28 μB."]}, "run_times": {"this_property": ["r²SCAN relaxation in a fixed cell, 5 runs (12 atoms, 600 k-points, spin-polarised, 1 step): 15 to 21 s each on 16 vCPUs (AMD EPYC), summing to 87 s."]}}